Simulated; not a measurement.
{"formula": "BAs", "space_group": "F-43m", "property": "the elastic constants, and the bulk, shear and Young's moduli", "method": {"name": "small strains, starting from the crystal as relaxed in revTPSS", "program": "VASP 6.6.1", "run_in": "revTPSS", "as_run": ["VASP strained the relaxed crystal, in revTPSS."], "in_general": "The cell is strained slightly along each independent direction, its atoms are relaxed, and the elastic constants are read from the stresses, in the ground state's own method and magnetic order. The moduli are Hill's means for a dense polycrystal at 0 K. They say how a perfect crystal gives at first, and nothing of when it yields or breaks. Our DFT code, VASP or ABINIT gives the forces and stresses, and our own scripts fit the constants to them. Outside our DFT code they also relax the atoms, and they correct VASP's stress for its cutoff."}, "notes": ["VASP strained the relaxed crystal, in revTPSS."], "structure": {"cell": {"a": 4.77}, "sites": [["B", "4a", 0, 0, 0], ["As", "4c", 0.25, 0.25, 0.25]], "relaxed_in": "revTPSS", "starting_structure": "a measured one from the Crystallography Open Database"}, "values": {"bulk_modulus_in_GPa": 140, "shear_modulus_in_GPa": 129, "Young's_modulus_in_GPa": 295}, "notes_on_the_results": {"notes": ["Elastic constants in GPa (atoms relaxed under strains of about 1%): C₁₁ = 278, C₁₂ = 70.6, C₄₄ = 149.", "A polycrystal, by Hill's mean: bulk modulus 140 GPa, shear modulus 129 GPa, Young's modulus 295 GPa, Poisson's ratio 0.15."]}, "run_times": {"this_calculation": ["The learned potential PET-OMat, finite-difference Hessian to precondition DFT's relaxation, 2 runs (2 atoms): 10 to 11 s each on 4 vCPUs (Intel Xeon).", "VASP, revTPSS relaxation in a fixed cell for the elastic constants, 2 runs (2 atoms, 9×9×9 k-mesh, 3 steps): 64 to 71 s each on 4 vCPUs (AMD EPYC).", "Together these used 10 vCPU-minutes."]}}